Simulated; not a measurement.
{"formula": "NbFe2", "space_group": "P6_3/mmc", "property": "relaxed structure and ground state", "method": {"name": "PBE", "program": "dft", "in_general": "The crystal is relaxed with density functional theory in a plane-wave PAW code, using PBE, a GGA functional, with spin. DFT starts from a learned potential's guess (PET-MAD or PET-OMat) where that lies near the starting structure, and from the starting structure too where the guess goes far. A few collinear magnetic orders are tried wherever a moment survives, and the relaxation keeps the starting symmetry unless such an order lowers it. All this is at 0 K, for perfectly ordered crystals, without zero-point energy, spin–orbit coupling, a Hubbard U or long-range dispersion forces."}, "caution": "Some of these results are doubtful; see the notes after them.", "values": {"volume_Å3_per_atom": 13.06, "density_g_per_cm3": 8.67, "formation_energy_eV_per_atom": -0.155, "band_gap_eV": 0.0, "magnetic_order": "ferrimagnetic", "net_spin_moment_μB_per_formula_unit": 0.92, "largest_atomic_spin_moment_μB": 1.6}, "structure": {"cell": {"a": 4.787, "c": 7.895}, "sites": [["Nb", "4f", "1/3", "2/3", 0.0633], ["Fe", "2a", 0, 0, 0], ["Fe", "6h", 0.8307, 0.6614, 0.25]], "relaxed_in": "PBE", "starting_structure": "a calculated one from the Materials Project", "before_relaxation": {"space_group": "P6_3/mmc", "cell": {"a": 4.777, "c": 8.078}, "sites": [["Nb", "4f", "1/3", "2/3", 0.0669], ["Fe", "2a", 0, 0, 0], ["Fe", "6h", 0.8297, 0.6594, 0.25]]}}, "notes_on_the_results": {"notes": ["Relaxed NbFe₂: space group P6_3/mmc, 12 atoms in the primitive cell, 13.06 Å³ per atom, 8.67 g/cm³", "Neighbours: Nb has 12 Fe (9 at 2.81 and 3 at 2.82 Å) and 4 Nb (3 at 2.94 and 1 at 2.95 Å). Fe1 has 6 Fe at 2.42 Å and 6 Nb at 2.81 Å [icosahedron]. Fe2 has 6 Fe (2 at 2.36, 2 at 2.42 and 2 at 2.43 Å) and 6 Nb (4 at 2.81 and 2 at 2.82 Å) [icosahedron].", "Formation energy: −0.155 eV per atom, from bcc Nb (space group Im-3m) and ferromagnetic bcc Fe (space group Im-3m).", "Magnetism: undecided, since the lowest states are too close to rank with confidence. One has a net moment of 0.4 μB per formula unit, and the results here are for another, which is ferrimagnetic, with a net moment of 0.92 μB per formula unit (μ₀M = 0.275 T). Spins are parallel out to 2.36 Å, and opposed in half of the Fe1–Fe2 pairs at 2.42 Å and in none of the Fe2–Fe2 pairs at 2.43 Å. The moments within atomic spheres, whose radii are about 0.4 of each atom's shortest bond and so grow with it, are Nb 0.04 and −0.13; Fe1 1.40; Fe2 1.60 and −1.20 μB.", "This is the lowest state found from 32 collinear starts. On the structure relaxed from parallel spins, rougher runs with fewer k-points give the states these energies in meV per Fe, by the share of pairs that are opposed: this order (none of Fe2–Fe2 at 2.38 Å, half of Fe1–Fe2 at 2.41 Å, none of Fe1–Fe1 at 3.92 Å and half of Fe2–Fe2 at 4.16 Å), −10.4; none of Fe2–Fe2 at 2.38 Å, half of Fe1–Fe2 at 2.41 Å, all of Fe1–Fe1 at 3.92 Å and half of Fe2–Fe2 at 4.16 Å, −7.2; none of Fe2–Fe2 at 2.38 Å, 1/3 of Fe1–Fe2 at 2.41 Å, none of Fe1–Fe1 at 3.92 Å and 2/3 of Fe2–Fe2 at 4.16 Å, −5.6; parallel, 0; all of Fe2–Fe2 at 2.38 Å and all at 4.16 Å (1.3 μB on only half of the Fe), +8.6. With each relaxed and with the full k-points, this state lies 12.9 meV per Fe below parallel spins. The list leaves out further states, from −3.3 up.", "This order shifts atoms by up to 0.03 Å, which is averaged out in the structure above.", "Band gap (PBE): none, so it is a metal. The density of states at the Fermi level, averaged over about 0.1 eV, is 1.27 per eV per atom. Its spin polarisation is 6%, in favour of the majority spin."]}, "run_times": {"this_calculation": ["PBE single point, 16 runs (12 atoms): from 7 s (320 k-points, light settings) to 65 s (320 k-points, spin-polarised, light settings) on 4 vCPUs, summing to 6.7 min.", "PBE single point, 6 runs (spin-polarised): from 9 s (24 atoms, 120 k-points, light settings) to 26 s (12 atoms, 245 k-points, light settings) on 16 vCPUs, summing to 1.9 min.", "PBE relaxation, 8 runs (spin-polarised): from 10 s (12 atoms, 320 k-points, 7 steps) to 41 s (12 atoms, 320 k-points, 6 steps) on 16 vCPUs, summing to 3.0 min.", "PBE single point, 16 runs (spin-polarised, light settings): from 48 s to 5.3 min (both of those: 12 atoms, 320 k-points) on 16 vCPUs, summing to 42 min.", "PBE single point, 8 runs (12 atoms, spin-polarised, light settings): from 19 s (240 k-points) to 10 min (320 k-points) on 4 vCPUs, summing to 27 min.", "PBE single point, with its SCF unconverged (12 atoms, 320 k-points, spin-polarised, light settings): 5.8 min on 4 vCPUs (AMD EPYC).", "PBE single point with band energies (12 atoms, 847 k-points, bands at 138 k-points, spin-polarised): 1.7 min on 16 vCPUs (Intel Xeon).", "Together these used 16 vCPU-hours."]}}